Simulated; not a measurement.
{"formula": "La3CoBi", "space_group": "Pm", "property": "magnetic ground state among collinear orders", "method": {"name": "r²SCAN+rVV10", "program": "dft", "known_error": "On metals of V to Ni other than oxides and halides in our tests, it told rightly whether a magnet has a net moment or is an antiferromagnet in 82 of 96, made strong magnets' net moments 14% too large on average, and gave moments to 13 of 22 that have no magnetic order. Its competing phases and elements may have used any of our builds. Put on one zero, their energies agreed within 0.13 meV per atom in nine of ten, but about one magnetic run in fifty ended in another state."}, "notes": ["The moments are spins alone, and a site's is that within a sphere whose radius is about 0.4 of its atom's shortest bond.", "A label such as La1 counts that element's sites, in the structure's order.", "The values with spin–orbit coupling rest on a further run, with no atom moved and the spins started along c. All the others leave it out.", "r²SCAN puts the magnetic metals Cr, Fe and Co too low in energy beside many of their compounds, so one that has been made can seem unstable, most of all where that element is among its competing phases.", "Plain r²SCAN's moments in the antiferromagnetic metals that we tested were about right where the measured ones are large, but 1 to 2 μB too high where those are about 2 μB or less. Plain r²SCAN also gives moments, small or large, to many metals that have no magnetic order."], "caution": "Some of these results are doubtful; see the notes after them.", "structure": {"cell": {"a": 8.665, "b": 4.495, "c": 8.735, "beta": 119.46}, "sites": [["La", "1a", 0, 0, 0], ["La", "1a", 0.1994, 0, 0.589], ["La", "1a", 0.5898, 0, 0.1483], ["La", "1b", 0.3598, 0.5, 0.34], ["La", "1b", 0.5926, 0.5, 0.8244], ["La", "1b", 0.8027, 0.5, 0.5761], ["Co", "1a", 0.5598, 0, 0.4558], ["Co", "1a", 0.6177, 0, 0.7427], ["Bi", "1b", 0.2418, 0.5, 0.9039], ["Bi", "1b", 0.9351, 0.5, 0.2652]], "relaxed_in": "r²SCAN+rVV10", "starting_structure": "a calculated one from the Alexandria database"}, "values": {"magnetic_order": "antiferromagnetic", "kind_of_order_is_decided_in_this_method": true, "net_moment_μB_per_formula_unit": 0.0, "site_moments_μB": {"La1": [0.1, -0.1], "La2": [0.24, -0.24], "La3": [0.08, -0.08], "La5": [0.04, -0.04], "La4": [0.15, -0.15], "Co1": [0.86, -0.86], "Co2": [0.31, -0.31]}, "with_spin_orbit": {"sizes_of_spin_moments_μB": {"La": {"from": 0.01, "to": 0.24}, "Co": {"from": 0.32, "to": 0.85}}}, "without_it_on_the_same_k_points": {"sizes_of_spin_moments_μB": {"La": {"from": 0.01, "to": 0.24}, "Co": {"from": 0.32, "to": 0.86}}}, "list_of_orders": [{"order": "the ground state's order (spins opposed in none of the Co1–Co1 pairs at 4.50 Å, none of the Co1–Co2 pairs at 6.49 Å and all at 7.46 Å)", "energy_meV_per_magnetic_atom": -20}, {"order": "spins opposed in none of the Co1–Co1 pairs at 4.50 Å, all of the Co1–Co2 pairs at 6.49 Å and all at 7.46 Å", "energy_meV_per_magnetic_atom": -14.7}, {"order": "spins opposed in none of the Co1–Co1 pairs at 4.50 Å, all of the Co1–Co2 pairs at 6.49 Å and none at 7.46 Å", "energy_meV_per_magnetic_atom": -8.7}, {"order": "parallel spins on Co1 and Co2", "energy_meV_per_magnetic_atom": 0}]}, "ground_state": {"method": "r²SCAN+rVV10", "program": "dft", "energy_above_hull_meV_per_atom": 50}, "notes_on_the_results": {"notes": ["By their coarse meshes of k-points, the list's energies can be several meV off.", "The crystal's relaxation began in space group P1 with 10 atoms in the primitive cell, and ended within 0.03 Å of the higher symmetry of space group Pm.", "Another structure of this formula, one built by analogy with a form of La₃CoSb, in space group Pnma, lies 49 meV per atom below the crystal.", "Spins are parallel out to 4.50 Å, and opposed in all of the Co1–Co1 pairs at 8.67 Å and in none at 8.73 Å. That leaves out the Co atoms with smaller moments. The spins form alternating (100) layers, 7.5 Å apart.", "This is the lowest state found from 15 collinear starts. The list's distances and energies, per magnetic atom, are from rougher runs with fewer k-points, on the structure relaxed from parallel spins. With the two compared states relaxed and with the full k-points, this state lies 20 meV per magnetic atom below the state whose large Co spins are parallel. The list leaves out further states, from +26 up. The atoms that count as magnetic here are half of the Co."]}}